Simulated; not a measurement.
{"formula": "NiRuGe4", "space_group": "I4/mcm", "property": "relaxed structure and formation energy", "method": {"name": "r²SCAN", "program": "dft", "known_error": "On alloys and other crystals with few anions or none in our tests, it missed measured formation enthalpies by 0.05 eV per atom and volumes by 1.5% on average. Its competing phases and elements may have used any of our builds. Put on one zero, their energies agreed within 0.13 meV per atom in nine of ten, but about one magnetic run in fifty ended in another state."}, "notes": ["A learned potential took the relaxation's first steps, and DFT finished it. No distortion of lower symmetry was looked for, except any that an order of spins or orbitals brings, so the crystal may be unstable against one.", "The hull is built from a list of measured and predicted phases of these elements, in the same method. Most of those were relaxed by a learned potential and then loosely by DFT, which in a few left the potential's cell as it was.", "In our tests the cohesive energies of 22 transition metals missed by 0.4 eV per atom on average, and a compound carries its elements' errors in proportion.", "The states at the Fermi level are averaged over about 0.1 eV.", "The formation energy is relative to ferromagnetic fcc Ni, hcp Ru and diamond Ge.", "Our list of phases has no other structure of this formula, so none was compared."], "structure": {"cell": {"a": 5.862, "c": 10.49}, "sites": [["Ni", "4c", 0, 0, 0], ["Ru", "4a", 0, 0, 0.25], ["Ge", "16l", 0.1528, 0.6528, 0.1268]], "relaxed_in": "r²SCAN", "before_relaxation": {"source": "a calculated one from the Alexandria database", "space_group": "I4/mcm", "cell": {"a": 5.904, "c": 10.66}, "sites": [["Ni", "4c", 0, 0, 0], ["Ru", "4a", 0, 0, 0.25], ["Ge", "16l", 0.1531, 0.6531, 0.1266]]}}, "values": {"formation_energy_eV_per_atom": -0.088, "energy_above_hull_meV_per_atom": 136, "cohesive_energy_eV_per_atom": 4.5, "band_gap_eV": 0.0, "states_at_fermi_level_per_eV_per_atom": 0.37, "unenhanced_sommerfeld_coefficient_mJ_per_K2_per_mol_of_atoms": 0.87, "density_g_per_cm3": 8.3, "volume_Å3_per_atom": 15.02, "magnetic_order": "none", "dimensions_of_bonding": 3, "is_polar": false, "nearest_neighbours_Å": {"Ge–Ge": 2.53, "Ru–Ge": 2.57, "Ni–Ge": 2.59}, "neighbours": {"Ni": "8 Ge at 2.59 Å and 2 Ru at 2.62 Å", "Ru": "8 Ge at 2.57 Å and 2 Ni at 2.62 Å", "Ge": "2 Ge at 2.53 and 2.66 Å, 2 Ru at 2.57 Å and 2 Ni at 2.59 Å"}, "lowest_mixture_of_other_formulas": [{"formula": "Ru2Ge3", "space_group": "Pbcn", "share_of_atoms": 0.417, "formation_energy_eV_per_atom": -0.326, "structure_is_from": "the Materials Project"}, {"formula": "NiGe", "space_group": "Pnma", "share_of_atoms": 0.333, "formation_energy_eV_per_atom": -0.263, "structure_is_from": "the Materials Project"}, {"formula": "Ge", "share_of_atoms": 0.25}], "energy_above_that_mixture_meV_per_atom": 136}, "notes_on_the_results": {"notes": ["No lower state came from starting with parallel or opposed spins."]}, "run_times": {"relaxation_and_ground_state": ["The learned potential PET-OMat, first guess at the structure, which DFT may not use (12 atoms): 8 s on 4 vCPUs (AMD EPYC).", "r²SCAN single point, 8 runs (12 atoms): from 12 s (200 k-points, light settings) to 28 s (200 k-points, spin-polarised, light settings) on 4 vCPUs (Intel Xeon), summing to 2.7 min.", "r²SCAN single point, 4 runs (24 atoms, spin-polarised, light settings): from 13 s (100 k-points) to 29 s (108 k-points) on 16 vCPUs (Intel Xeon), summing to 86 s.", "r²SCAN relaxation, 2 runs (12 atoms, 5 steps): 9 s (200 k-points) and 18 s (600 k-points) on 16 vCPUs (Intel Xeon).", "r²SCAN single point with band energies (12 atoms, 245 k-points, bands at 114 k-points): 16 s on 16 vCPUs (Intel Xeon).", "Together these used 46 vCPU-minutes."]}}